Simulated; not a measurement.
{"formula": "Rb3I2Br", "space_group": "P-3m1", "property": "refractive index and optical absorption", "method": {"name": "r²SCAN+rVV10 by independent particles, moved to HSE06's gap, without excitons, local fields, phonons or spin–orbit coupling", "program": "dft", "known_error": "In our tests on 54 crystals with direct gaps over 1.2 eV, it missed the refractive index measured below the gap by 3% on average, while Abbe numbers were about a quarter too high, and absorption near the edge was often only half the measured."}, "notes": ["If p, d or f levels of I form a band edge, spin–orbit coupling mixes them, which can shrink the spread between polarisations.", "The onsets rest on HSE06's gap, which is too narrow in such halides, and leave out excitons, which lower a real edge and so take back part of that error. In our tests on five, that gap lay from 1.5 eV under the measured edge of absorption to 0.3 above it.", "The remaining notes are on the crystal's structure and ground state.", "The gap of a halide in r²SCAN+rVV10 is typically 25 to 35% too narrow, by our tests.", "With spin–orbit coupling a gap in r²SCAN+rVV10 is usually too narrow, so it needn't be nearer the real one than the gap without."], "caution": "Some of these results are doubtful; see the notes after them.", "structure": {"cell": {"a": 5.052, "c": 12.388}, "sites": [["Rb", "1a", 0, 0, 0], ["Rb", "2d", "1/3", "2/3", 0.3493], ["I", "2d", "1/3", "2/3", 0.8251], ["Br", "1b", 0, 0, 0.5]], "relaxed_in": "r²SCAN+rVV10", "starting_structure": "a calculated one from the Open Quantum Materials Database"}, "values": {"refractive_index_at_long_wavelengths": 1.67, "electronic_permittivity": 2.8, "refractive_index_at_589_nm": 1.7, "refractive_index_at_589_nm_by_polarisation": {"across c": 1.7, "along c": 1.71}, "birefringence_at_long_wavelengths": 0.003, "birefringence_at_589_nm": 0.003, "abbe_number": 30, "onset_of_direct_absorption_at_1_per_μm_eV": 4.92, "onset_above_band_gap_eV": 0.04, "onset_of_direct_absorption_at_10_per_μm_eV": 5.92, "direct_absorption_at_589_nm_per_μm": 0, "efficiency_of_an_ideal_solar_cell_0.5_μm_thick_by_direct_absorption_percent": 0.0}, "ground_state": {"method": "r²SCAN+rVV10", "program": "dft", "energy_above_hull_meV_per_atom": 5, "magnetic_order": "none"}, "notes_on_the_results": {"notes": ["Every transition is moved up by 0.53 eV, which makes the least direct gap 4.88 eV, as in HSE06. That is also its band gap.", "The transition across r²SCAN+rVV10's least direct gap, at Γ, is allowed: its Kane energy 2|p|²/m is 3.60 eV, as a mean over polarisations (5.4 across c and 0.00 along c). That is summed over the 2 transitions within about 0.03 eV of the lowest.", "Some polarisation reaches 1 per μm at 4.90 eV, and at 5.05 eV all of them do, a spread of 0.15 eV. By axis, it is first reached at 4.90 eV across c and 5.05 eV along c.", "Up to 12 eV, the mean ε₂, smoothed by 0.1 eV, has peaks of 4.4 at 7.2 eV and 4.6 at 9.1 eV.", "Spin–orbit coupling, which is left out, narrows the least direct gap by 0.33 eV, and may move the onsets by as much."]}, "run_times": {"this_property": ["HSE06 single point with band energies (6 atoms, 36 k-points, bands at 3 k-points): 10 s on 16 vCPUs (AMD EPYC).", "r²SCAN+rVV10 single point with independent-particle optics (6 atoms, 72 k-points, 80 bands, k·p interpolation between the k-points): 65 s on 4 vCPUs (Intel Xeon).", "r²SCAN+rVV10 single point with independent-particle optics (6 atoms, 72 k-points, 1 k-point for the optics, 21 empty bands): 35 s on 4 vCPUs (Intel Xeon).", "Together these used 9.3 vCPU-minutes."]}}